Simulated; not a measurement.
{"formula": "AgCuF4", "space_group": "I4/mcm", "property": "magnetocrystalline anisotropy and orbital moments", "method": {"name": "r²SCAN with spin–orbit coupling, by second variation with a local stand-in for r²SCAN's exchange–correlation kernel in the spins' response", "program": "dft", "known_error": "On 20 ferromagnetic metals in our tests, given their measured structures and orders, it had the measured easy direction for 15 and the anisotropy constant within a factor of two for 10, but another order can reverse its sign."}, "notes": ["These values belong to the calculated collinear order, which may well not be the real one, and another order would have others.", "The finest k-mesh has 1,960 points, with 89 empty bands and a smearing of 0.1 eV.", "In the calculated order, spins are opposed in all of the Ag–Cu pairs at 3.70 Å and in none of the Ag–Ag pairs at 3.76 Å. The real crystal's pattern can be another.", "The remaining notes are on the crystal's structure and ground state.", "r²SCAN+U can choose the wrong magnetic order, or give one to a crystal that really has none."], "caution": "The crystal's structure or ground state is in some doubt; see the notes after the results.", "values": {"anisotropy_constant_MJ_per_m3": null}, "structure": {"cell": {"a": 5.32, "c": 10.309}, "sites": [["Ag", "4a", 0, 0, 0.25], ["Cu", "4d", 0, 0.5, 0], ["F", "16l", 0.1808, 0.6808, 0.1253]], "relaxed_in": "r²SCAN+U (U = 3 eV on Cu)", "starting_structure": "a calculated one from the Open Quantum Materials Database"}, "ground_state": {"method": "r²SCAN+U", "program": "dft", "energy_above_hull_meV_per_atom": 93, "magnetic_order": "ferrimagnetic", "kind_of_order_is_decided_in_this_method": false}, "notes_on_the_results": {"notes": ["None of the figures below is given as a value, since it is an oxide or a halide that comes out as a metal, which is often false and then spoils the anisotropy.", "Spin–orbit coupling is added to the collinear state by second variation. In r²SCAN the spin moments within atomic spheres are Ag 0.42, Cu −0.50 μB. This calculation leaves out the U, so its moments and gap differ from the ground state's. The magnetic atoms are taken to be those of Ag and Cu.", "The easy axis comes out as c. Spins at right angles to it, along a, cost 1.31 meV per magnetic atom more, so K = 5.75 MJ/m³, to within about 0.40 from the k-points and their smearing.", "Orbital moments within atomic spheres, in second variation, with the spins along c and then along a, and positive where parallel to the atom's spin: Ag 0.213 and 0.191; Cu 0.007 and 0.033; F −0.006 and −0.005 μB.", "The remaining notes are on the crystal's structure and ground state.", "The magnetic order is undecided, since the lowest states are too close to rank with confidence.", "The crystal comes out as a metal with its U, which suits insulators: a U favours moments, and an order of charges or orbitals that would open a gap can be missed."]}, "run_times": {"this_property": ["r²SCAN single point with force-theorem magnetic anisotropy, 2 runs (12 atoms, 245 k-points, spin-polarised): 56 to 62 s each on 4 vCPUs (AMD EPYC).", "r²SCAN single point with force-theorem magnetic anisotropy, 2 runs (12 atoms, 245 k-points, 1,960-point k-mesh for the non-self-consistent bands, spin-polarised): 54 to 60 s each on 16 vCPUs (AMD EPYC).", "pymatgen, Ewald sums of magnetic dipoles: 1 s on 4 vCPUs (AMD EPYC).", "Together these used 38 vCPU-minutes."]}}